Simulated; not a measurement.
{"material": "amorphous Ca₀.₇Y₀.₃O₁.₁₅ on 4H-SiC", "family": "amorphous insulators on GaN and silicon carbide", "design": {"channel": "4H-SiC", "host": "Ca", "guest": "Y", "share": 0.3, "nitrogen": 0}, "what": "one periodic stack of amorphous Ca₀.₇Y₀.₃O₁.₁₅ and 4H-SiC(0001), with two interfaces", "formula": "Ca33Y14C120H24O66Si120", "method": "Quenched from the melt with the learned potential PET-MAD, and partly relaxed in r²SCAN with the channel's inner planes held. The barriers use this stack's line-up, HSE06 edges for the channel, and dielectric-dependent PBE0 edges for the vibrating glass. The channel is two mirrored halves, whose backs are capped with hydrogen and face each other across a gap.", "check_against_measurements": {"summary": "Barriers for holes were compared with 18 photoemission values from three groups, mostly of simple oxides on GaN. A change of insulator within one group's values was 0.63 eV off, against 1.03 eV for predicting no change, but among the metal oxides alone it was hardly better than predicting no change. Barriers for electrons failed the same check (1.6 eV off, no better than no change), and oxynitrides, the interface's own dipole and the other properties are unchecked.", "properties": {"barrier for holes": {"bar": "missed, with an error in a change of 0.63 eV, where 0.5 was allowed and predicting no change gives 1.03", "least_change_taken_as_resolved": "0.65 eV"}}, "failed": {"barrier for electrons": "an error in a change of 1.63 eV, against a bar of 0.50 and 1.60 for predicting no change"}}, "known_limit": "Against 12 measured cases on GaN and SiC, ten of this method's conduction edges were within about 0.8 eV, as often high as low. MgO's was about 3 eV too low, and that of an oxide of Al and Ti 1.5 eV too high. So a change in the barrier for electrons between insulators was no better than predicting none.", "caveats": ["By our own rule, a cell is partly crystallised if its cations' strongest Bragg peak is over half a perfect crystal's. Glassy ones have 0.15 to 0.4 of it, and some lie between.", "The hybrid's gaps of these glasses can miss those of real films by about 2 eV either way. Silica's is 9.9 eV against a measured 8.9 (Afanas'ev and Stesmans, 2000), and MgO's barriers on GaN are 2.3 eV for holes and 0.1 for electrons, against a measured 1.2 and 2.8 (Supardan and colleagues, 2019)."], "quench_ps": 13.8, "partly_crystallised": false, "strongest_bragg_peak_of_the_cations": 0.325, "barriers_ev": {"electrons": -1.376, "holes": 3.383}, "r2scan_gap_at_one_k_point_ev": 0.67, "largest_force_left_ev_angstrom": 0.462, "structure_from_learned_potential": {"lattice_angstrom": [[9.228, 5.328, 0.0], [-9.228, 5.328, 0.0], [0.0, 0.0, 56.08]], "sites_fractional": [["Si", 0.9975, 0.4991, 0.4888], ["Si", 0.1664, 0.8315, 0.4899], ["Si", 0.0041, 0.0038, 0.4897], ["Si", 0.1655, 0.3382, 0.4896], ["Si", 0.3337, 0.6675, 0.4883], ["Si", 0.3355, 0.1706, 0.4895], ["Si", 0.4975, 0.5032, 0.4885], ["Si", 0.6691, 0.8346, 0.4877], ["Si", 0.5063, 0.9989, 0.4897], ["Si", 0.6678, 0.331, 0.4889], ["Si", 0.8288, 0.6625, 0.4899], ["Si", 0.835, 0.1683, 0.4883], ["C", 0.1657, 0.6664, 0.4779], ["C", 0.3348, 0.0002, 0.4789], ["C", 0.1685, 0.17, 0.478], ["C", 0.3321, 0.5014, 0.4771], ["C", 0.5009, 0.8324, 0.4771], ["C", 0.5018, 0.3359, 0.4781], ["C", 0.6667, 0.6666, 0.4773], ["C", 0.8367, 0.0018, 0.4775], ["C", 0.6676, 0.1661, 0.4772], ["C", 0.8323, 0.4995, 0.4776], ["C", 0.9994, 0.8325, 0.4789], ["C", 0.9995, 0.3351, 0.4772], ["Si", 0.1663, 0.6666, 0.444], ["Si", 0.3334, 0.9999, 0.4446], ["Si", 0.1669, 0.1673, 0.4443], ["Si", 0.333, 0.5001, 0.4438], ["Si", 0.5, 0.8332, 0.4437], ["Si", 0.5002, 0.3337, 0.4441], ["Si", 0.6667, 0.6664, 0.4438], ["Si", 0.8342, 0.0005, 0.4439], ["Si", 0.6666, 0.1665, 0.4438], ["Si", 0.8331, 0.4999, 0.444], ["Si", 0.9999, 0.8332, 0.4445], ["Si", 0.9999, 0.3338, 0.4438], ["C", 0.1667, 0.5, 0.4326], ["C", 0.3333, 0.8333, 0.4326], ["C", 0.1667, 1.0, 0.4326], ["C", 0.3333, 0.3333, 0.4326], ["C", 0.5, 0.6667, 0.4326], ["C", 0.5, 0.1667, 0.4326], ["C", 0.6667, 0.5, 0.4326], ["C", 0.8333, 0.8333, 0.4326], ["C", 0.6667, 1.0, 0.4326], ["C", 0.8333, 0.3333, 0.4326], ["C", 0.0, 0.6667, 0.4326], ["C", 0.0, 0.1667, 0.4326], ["Si", 0.1667, 0.5, 0.3989], ["Si", 0.3333, 0.8333, 0.3989], ["Si", 0.1667, 1.0, 0.3989], ["Si", 0.3333, 0.3333, 0.3989], ["Si", 0.5, 0.6667, 0.3989], ["Si", 0.5, 0.1667, 0.3989], ["Si", 0.6667, 0.5, 0.3989], ["Si", 0.8333, 0.8333, 0.3989], ["Si", 0.6667, 1.0, 0.3989], ["Si", 0.8333, 0.3333, 0.3989], ["Si", 0.0, 0.6667, 0.3989], ["Si", 0.0, 0.1667, 0.3989], ["C", 0.1667, 0.6667, 0.3876], ["C", 0.3333, 0.0, 0.3876], ["C", 0.1667, 0.1667, 0.3876], ["C", 0.3333, 0.5, 0.3876], ["C", 0.5, 0.8333, 0.3876], ["C", 0.5, 0.3333, 0.3876], ["C", 0.6667, 0.6667, 0.3876], ["C", 0.8333, 0.0, 0.3876], ["C", 0.6667, 0.1667, 0.3876], ["C", 0.8333, 0.5, 0.3876], ["C", 0.0, 0.8333, 0.3876], ["C", 0.0, 0.3333, 0.3876], ["Si", 0.1667, 0.6667, 0.354], ["Si", 0.3333, 0.0, 0.354], ["Si", 0.1667, 0.1667, 0.354], ["Si", 0.3333, 0.5, 0.354], ["Si", 0.5, 0.8333, 0.354], ["Si", 0.5, 0.3333, 0.354], ["Si", 0.6667, 0.6667, 0.354], ["Si", 0.8333, 0.0, 0.354], ["Si", 0.6667, 0.1667, 0.354], ["Si", 0.8333, 0.5, 0.354], ["Si", 0.0, 0.8333, 0.354], ["Si", 0.0, 0.3333, 0.354], ["C", 1.0, 0.5, 0.3428], ["C", 0.1667, 0.8333, 0.3428], ["C", 0.0, 0.0, 0.3428], ["C", 0.1667, 0.3333, 0.3428], ["C", 0.3333, 0.6667, 0.3428], ["C", 0.3333, 0.1667, 0.3428], ["C", 0.5, 0.5, 0.3428], ["C", 0.6667, 0.8333, 0.3428], ["C", 0.5, 1.0, 0.3428], ["C", 0.6667, 0.3333, 0.3428], ["C", 0.8333, 0.6667, 0.3428], ["C", 0.8333, 0.1667, 0.3428], ["Si", 1.0, 0.5, 0.3091], ["Si", 0.1667, 0.8333, 0.3091], ["Si", 0.0, 0.0, 0.3091], ["Si", 0.1667, 0.3333, 0.3091], ["Si", 0.3333, 0.6667, 0.3091], ["Si", 0.3333, 0.1667, 0.3091], ["Si", 0.5, 0.5, 0.3091], ["Si", 0.6667, 0.8333, 0.3091], ["Si", 0.5, 1.0, 0.3091], ["Si", 0.6667, 0.3333, 0.3091], ["Si", 0.8333, 0.6667, 0.3091], ["Si", 0.8333, 0.1667, 0.3091], ["C", 0.1667, 0.6667, 0.2978], ["C", 0.3333, 0.0, 0.2978], ["C", 0.1667, 0.1667, 0.2978], ["C", 0.3333, 0.5, 0.2978], ["C", 0.5, 0.8333, 0.2978], ["C", 0.5, 0.3333, 0.2978], ["C", 0.6667, 0.6667, 0.2978], ["C", 0.8333, 0.0, 0.2978], ["C", 0.6667, 0.1667, 0.2978], ["C", 0.8333, 0.5, 0.2978], ["C", 0.0, 0.8333, 0.2978], ["C", 0.0, 0.3333, 0.2978], ["H", 0.1667, 0.6667, 0.2787], ["H", 0.3333, 0.0, 0.2787], ["H", 0.1667, 0.1667, 0.2787], ["H", 0.3333, 0.5, 0.2787], ["H", 0.5, 0.8333, 0.2787], ["H", 0.5, 0.3333, 0.2787], ["H", 0.6667, 0.6667, 0.2787], ["H", 0.8333, 0.0, 0.2787], ["H", 0.6667, 0.1667, 0.2787], ["H", 0.8333, 0.5, 0.2787], ["H", 0.0, 0.8333, 0.2787], ["H", 0.0, 0.3333, 0.2787], ["Si", 0.9968, 0.4956, 0.0017], ["Si", 0.171, 0.8445, 0.0015], ["Si", 0.0009, 0.9997, 0.9989], ["Si", 0.1603, 0.3324, 0.0], ["Si", 0.3365, 0.6708, 0.9982], ["Si", 0.333, 0.1719, 0.999], ["Si", 0.5002, 0.5035, 0.0008], ["Si", 0.6706, 0.8321, 0.9972], ["Si", 0.5013, 0.0063, 0.9985], ["Si", 0.6663, 0.3386, 0.9997], ["Si", 0.8429, 0.6684, 0.9991], ["Si", 0.8296, 0.1658, 0.9995], ["C", 0.1679, 0.6698, 0.0102], ["C", 0.338, 0.0083, 0.0113], ["C", 0.166, 0.168, 0.0109], ["C", 0.3305, 0.5021, 0.0107], ["C", 0.5033, 0.8366, 0.0094], ["C", 0.4988, 0.3357, 0.0112], ["C", 0.6717, 0.6688, 0.0104], ["C", 0.8329, 0.9995, 0.0101], ["C", 0.6659, 0.17, 0.0109], ["C", 0.8336, 0.5006, 0.0119], ["C", 0.0016, 0.8366, 0.0117], ["C", 0.9965, 0.3305, 0.0121], ["Si", 0.1674, 0.6673, 0.0446], ["Si", 0.3348, 0.0022, 0.0448], ["Si", 0.1666, 0.1667, 0.0446], ["Si", 0.3327, 0.5007, 0.0446], ["Si", 0.501, 0.834, 0.0439], ["Si", 0.4996, 0.3333, 0.0448], ["Si", 0.6681, 0.6677, 0.0443], ["Si", 0.8329, 0.9994, 0.0441], ["Si", 0.6664, 0.1671, 0.0445], ["Si", 0.8329, 0.5, 0.0451], ["Si", 0.9997, 0.8339, 0.045], ["Si", 0.9991, 0.3322, 0.0452], ["C", 0.1667, 0.5, 0.056], ["C", 0.3333, 0.8333, 0.056], ["C", 0.1667, 1.0, 0.056], ["C", 0.3333, 0.3333, 0.056], ["C", 0.5, 0.6667, 0.056], ["C", 0.5, 0.1667, 0.056], ["C", 0.6667, 0.5, 0.056], ["C", 0.8333, 0.8333, 0.056], ["C", 0.6667, 1.0, 0.056], ["C", 0.8333, 0.3333, 0.056], ["C", 0.0, 0.6667, 0.056], ["C", 0.0, 0.1667, 0.056], ["Si", 0.1667, 0.5, 0.0898], ["Si", 0.3333, 0.8333, 0.0898], ["Si", 0.1667, 1.0, 0.0898], ["Si", 0.3333, 0.3333, 0.0898], ["Si", 0.5, 0.6667, 0.0898], ["Si", 0.5, 0.1667, 0.0898], ["Si", 0.6667, 0.5, 0.0898], ["Si", 0.8333, 0.8333, 0.0898], ["Si", 0.6667, 1.0, 0.0898], ["Si", 0.8333, 0.3333, 0.0898], ["Si", 0.0, 0.6667, 0.0898], ["Si", 0.0, 0.1667, 0.0898], ["C", 0.1667, 0.6667, 0.101], ["C", 0.3333, 0.0, 0.101], ["C", 0.1667, 0.1667, 0.101], ["C", 0.3333, 0.5, 0.101], ["C", 0.5, 0.8333, 0.101], ["C", 0.5, 0.3333, 0.101], ["C", 0.6667, 0.6667, 0.101], ["C", 0.8333, 0.0, 0.101], ["C", 0.6667, 0.1667, 0.101], ["C", 0.8333, 0.5, 0.101], ["C", 0.0, 0.8333, 0.101], ["C", 0.0, 0.3333, 0.101], ["Si", 0.1667, 0.6667, 0.1347], ["Si", 0.3333, 0.0, 0.1347], ["Si", 0.1667, 0.1667, 0.1347], ["Si", 0.3333, 0.5, 0.1347], ["Si", 0.5, 0.8333, 0.1347], ["Si", 0.5, 0.3333, 0.1347], ["Si", 0.6667, 0.6667, 0.1347], ["Si", 0.8333, 0.0, 0.1347], ["Si", 0.6667, 0.1667, 0.1347], ["Si", 0.8333, 0.5, 0.1347], ["Si", 0.0, 0.8333, 0.1347], ["Si", 0.0, 0.3333, 0.1347], ["C", 1.0, 0.5, 0.1458], ["C", 0.1667, 0.8333, 0.1458], ["C", 0.0, 0.0, 0.1458], ["C", 0.1667, 0.3333, 0.1458], ["C", 0.3333, 0.6667, 0.1458], ["C", 0.3333, 0.1667, 0.1458], ["C", 0.5, 0.5, 0.1458], ["C", 0.6667, 0.8333, 0.1458], ["C", 0.5, 1.0, 0.1458], ["C", 0.6667, 0.3333, 0.1458], ["C", 0.8333, 0.6667, 0.1458], ["C", 0.8333, 0.1667, 0.1458], ["Si", 1.0, 0.5, 0.1796], ["Si", 0.1667, 0.8333, 0.1796], ["Si", 0.0, 0.0, 0.1796], ["Si", 0.1667, 0.3333, 0.1796], ["Si", 0.3333, 0.6667, 0.1796], ["Si", 0.3333, 0.1667, 0.1796], ["Si", 0.5, 0.5, 0.1796], ["Si", 0.6667, 0.8333, 0.1796], ["Si", 0.5, 1.0, 0.1796], ["Si", 0.6667, 0.3333, 0.1796], ["Si", 0.8333, 0.6667, 0.1796], ["Si", 0.8333, 0.1667, 0.1796], ["C", 0.1667, 0.6667, 0.1908], ["C", 0.3333, 0.0, 0.1908], ["C", 0.1667, 0.1667, 0.1908], ["C", 0.3333, 0.5, 0.1908], ["C", 0.5, 0.8333, 0.1908], ["C", 0.5, 0.3333, 0.1908], ["C", 0.6667, 0.6667, 0.1908], ["C", 0.8333, 0.0, 0.1908], ["C", 0.6667, 0.1667, 0.1908], ["C", 0.8333, 0.5, 0.1908], ["C", 0.0, 0.8333, 0.1908], ["C", 0.0, 0.3333, 0.1908], ["H", 0.1667, 0.6667, 0.2099], ["H", 0.3333, 0.0, 0.2099], ["H", 0.1667, 0.1667, 0.2099], ["H", 0.3333, 0.5, 0.2099], ["H", 0.5, 0.8333, 0.2099], ["H", 0.5, 0.3333, 0.2099], ["H", 0.6667, 0.6667, 0.2099], ["H", 0.8333, 0.0, 0.2099], ["H", 0.6667, 0.1667, 0.2099], ["H", 0.8333, 0.5, 0.2099], ["H", 0.0, 0.8333, 0.2099], ["H", 0.0, 0.3333, 0.2099], ["Y", 0.3229, 0.3592, 0.9481], ["Y", 0.9581, 0.7864, 0.7322], ["O", 0.3419, 0.1794, 0.5187], ["O", 0.815, 0.6491, 0.519], ["Ca", 0.1581, 0.9849, 0.9419], ["O", 0.4917, 0.5157, 0.5177], ["O", 0.3877, 0.7357, 0.5698], ["O", 0.6218, 0.4999, 0.617], ["Ca", 0.5078, 0.1926, 0.944], ["Ca", 0.8596, 0.2978, 0.5975], ["Ca", 0.9728, 0.137, 0.9476], ["O", 0.967, 0.9055, 0.7639], ["Y", 0.837, 0.3227, 0.5426], ["Ca", 0.2192, 0.2018, 0.7094], ["Ca", 0.1729, 0.6154, 0.5994], ["O", 0.0069, 0.9971, 0.9699], ["O", 0.8349, 0.2682, 0.665], ["O", 0.4942, 0.2053, 0.8599], ["Ca", 0.6238, 0.4622, 0.5404], ["O", 0.6906, 0.0507, 0.7135], ["O", 0.0396, 0.4367, 0.5689], ["O", 0.6714, 0.8205, 0.9678], ["O", 0.4832, 0.8858, 0.9043], ["O", 0.829, 0.5839, 0.7512], ["Ca", 0.4088, 0.0716, 0.6412], ["Y", 0.5057, 0.2544, 0.8185], ["O", 0.3577, 0.1173, 0.794], ["O", 0.1696, 0.1916, 0.9234], ["Y", 0.5641, 0.1044, 0.8902], ["O", 0.3346, 0.6788, 0.9683], ["Y", 0.1374, 0.6769, 0.9554], ["O", 0.5328, 0.2923, 0.6633], ["Ca", 0.8184, 0.6561, 0.785], ["Y", 0.1609, 0.6323, 0.5439], ["O", 0.8135, 0.9501, 0.6603], ["O", 0.5007, 0.9537, 0.6644], ["O", 0.8388, 0.1726, 0.5174], ["O", 0.4939, 0.5058, 0.9719], ["O", 0.5007, 0.4043, 0.924], ["Ca", 0.1754, 0.9517, 0.5941], ["O", 0.6947, 0.2189, 0.9183], ["Y", 0.8576, 0.9601, 0.5964], ["Ca", 0.0042, 0.1781, 0.6584], ["Ca", 0.6171, 0.3659, 0.7508], ["O", 0.0532, 0.0588, 0.5729], ["O", 0.9379, 0.8255, 0.6148], ["O", 0.2627, 0.8301, 0.6233], ["Ca", 0.2142, 0.235, 0.5425], ["O", 0.6888, 0.349, 0.7129], ["O", 0.3336, 0.6714, 0.5178], ["Y", 0.5299, 0.9594, 0.5878], ["Ca", 0.7076, 0.0577, 0.6424], ["O", 0.377, 0.2699, 0.7424], ["O", 0.6756, 0.3271, 0.5181], ["Ca", 0.6798, 0.5365, 0.6952], ["O", 0.1641, 0.821, 0.5198], ["O", 0.6501, 0.4328, 0.7981], ["O", 0.9526, 0.1688, 0.6166], ["Ca", 0.6786, 0.6092, 0.9488], ["Y", 0.514, 0.2905, 0.5931], ["Ca", 0.3623, 0.2568, 0.8947], ["Ca", 0.5123, 0.613, 0.5951], ["O", 0.1114, 0.7614, 0.9234], ["O", 0.1821, 0.8647, 0.9727], ["O", 0.7819, 0.787, 0.7138], ["O", 0.7252, 0.3914, 0.5707], ["O", 0.178, 0.9736, 0.727], ["Y", 0.4083, 0.3977, 0.648], ["Ca", 0.8265, 0.3384, 0.9489], ["O", 0.4141, 0.3988, 0.5711], ["O", 0.9418, 0.5209, 0.6188], ["O", 0.4049, 0.0628, 0.5769], ["O", 0.0103, 0.0097, 0.5191], ["O", 0.5002, 0.0167, 0.9694], ["Y", 0.7509, 0.3934, 0.6463], ["Ca", 0.3628, 0.0124, 0.5375], ["O", 0.9919, 0.498, 0.5184], ["O", 0.1623, 0.3511, 0.518], ["O", 0.6119, 0.8535, 0.6145], ["O", 0.3202, 0.2009, 0.6179], ["Ca", 0.2644, 0.8418, 0.8961], ["O", 0.6722, 0.8364, 0.5169], ["Ca", 0.8296, 0.0058, 0.5407], ["O", 0.9945, 0.4832, 0.9726], ["Ca", 0.9786, 0.8207, 0.5413], ["O", 0.3307, 0.1813, 0.9692], ["O", 0.8246, 0.1665, 0.9704], ["O", 0.8657, 0.6664, 0.9705], ["Ca", 0.8701, 0.282, 0.7062], ["O", 0.0158, 0.1969, 0.7184], ["Ca", 0.8458, 0.6129, 0.5913], ["Ca", 0.6535, 0.8608, 0.6898], ["Y", 0.5109, 0.6913, 0.5402], ["O", 0.1436, 0.3248, 0.9709], ["Ca", 0.5543, 0.1303, 0.6952], ["O", 0.7167, 0.759, 0.5677], ["O", 0.2296, 0.2693, 0.6705], ["O", 0.3092, 0.5159, 0.6195], ["O", 0.52, 0.994, 0.5182], ["Ca", 0.416, 0.738, 0.6436], ["Ca", 0.0338, 0.7273, 0.6407], ["Ca", 0.5271, 0.8689, 0.946], ["O", 0.5297, 0.6245, 0.6651], ["Ca", 0.7411, 0.7335, 0.6437], ["O", 0.7479, 0.0861, 0.5726], ["Ca", 0.185, 0.2877, 0.5992], ["Ca", 0.8442, 0.0069, 0.7351], ["O", 0.3668, 0.0702, 0.9095], ["Y", 0.2286, 0.083, 0.7615], ["O", 0.6221, 0.1809, 0.6172], ["O", 0.8334, 0.6044, 0.6638], ["O", 0.0798, 0.7412, 0.5701], ["O", 0.665, 0.3493, 0.9707]]}, "structure_after_r2scan": {"lattice_angstrom": [[9.228, 5.328, 0.0], [-9.228, 5.328, 0.0], [0.0, 0.0, 56.08]], "sites_fractional": [["Si", 0.9989, 0.5002, 0.4877], ["Si", 0.168, 0.8323, 0.4899], ["Si", 0.0032, 0.0027, 0.4898], ["Si", 0.1676, 0.3411, 0.4895], ["Si", 0.3385, 0.6702, 0.488], ["Si", 0.3373, 0.1735, 0.4895], ["Si", 0.4998, 0.5051, 0.4883], ["Si", 0.6711, 0.8355, 0.488], ["Si", 0.5092, 0.0006, 0.4893], ["Si", 0.6679, 0.3327, 0.4879], ["Si", 0.8279, 0.6609, 0.4897], ["Si", 0.8357, 0.1704, 0.4881], ["C", 0.1687, 0.6681, 0.4779], ["C", 0.3362, 0.002, 0.4794], ["C", 0.1687, 0.1705, 0.4786], ["C", 0.334, 0.5026, 0.477], ["C", 0.504, 0.8346, 0.477], ["C", 0.502, 0.3373, 0.4778], ["C", 0.6677, 0.6681, 0.4772], ["C", 0.8374, 0.0031, 0.4778], ["C", 0.6688, 0.1677, 0.4769], ["C", 0.8334, 0.5001, 0.477], ["C", 0.0003, 0.8326, 0.4791], ["C", 0.001, 0.3358, 0.477], ["Si", 0.1669, 0.667, 0.4439], ["Si", 0.3337, 0.0003, 0.4446], ["Si", 0.167, 0.1674, 0.4444], ["Si", 0.3333, 0.5003, 0.4437], ["Si", 0.5008, 0.8335, 0.4436], ["Si", 0.5002, 0.3341, 0.4439], ["Si", 0.6668, 0.6667, 0.4438], ["Si", 0.8342, 0.0006, 0.4439], ["Si", 0.6671, 0.1667, 0.4436], ["Si", 0.8332, 0.4999, 0.4437], ["Si", 1.0, 0.833, 0.4445], ["Si", 0.0001, 0.3336, 0.4437], ["C", 0.1667, 0.5, 0.4326], ["C", 0.3333, 0.8333, 0.4326], ["C", 0.1667, 1.0, 0.4326], ["C", 0.3333, 0.3333, 0.4326], ["C", 0.5, 0.6667, 0.4326], ["C", 0.5, 0.1667, 0.4326], ["C", 0.6667, 0.5, 0.4326], ["C", 0.8333, 0.8333, 0.4326], ["C", 0.6667, 1.0, 0.4326], ["C", 0.8333, 0.3333, 0.4326], ["C", 0.0, 0.6667, 0.4326], ["C", 0.0, 0.1667, 0.4326], ["Si", 0.1667, 0.5, 0.3989], ["Si", 0.3333, 0.8333, 0.3989], ["Si", 0.1667, 1.0, 0.3989], ["Si", 0.3333, 0.3333, 0.3989], ["Si", 0.5, 0.6667, 0.3989], ["Si", 0.5, 0.1667, 0.3989], ["Si", 0.6667, 0.5, 0.3989], ["Si", 0.8333, 0.8333, 0.3989], ["Si", 0.6667, 1.0, 0.3989], ["Si", 0.8333, 0.3333, 0.3989], ["Si", 0.0, 0.6667, 0.3989], ["Si", 0.0, 0.1667, 0.3989], ["C", 0.1667, 0.6667, 0.3876], ["C", 0.3333, 0.0, 0.3876], ["C", 0.1667, 0.1667, 0.3876], ["C", 0.3333, 0.5, 0.3876], ["C", 0.5, 0.8333, 0.3876], ["C", 0.5, 0.3333, 0.3876], ["C", 0.6667, 0.6667, 0.3876], ["C", 0.8333, 0.0, 0.3876], ["C", 0.6667, 0.1667, 0.3876], ["C", 0.8333, 0.5, 0.3876], ["C", 0.0, 0.8333, 0.3876], ["C", 0.0, 0.3333, 0.3876], ["Si", 0.1667, 0.6667, 0.354], ["Si", 0.3333, 0.0, 0.354], ["Si", 0.1667, 0.1667, 0.354], ["Si", 0.3333, 0.5, 0.354], ["Si", 0.5, 0.8333, 0.354], ["Si", 0.5, 0.3333, 0.354], ["Si", 0.6667, 0.6667, 0.354], ["Si", 0.8333, 0.0, 0.354], ["Si", 0.6667, 0.1667, 0.354], ["Si", 0.8333, 0.5, 0.354], ["Si", 0.0, 0.8333, 0.354], ["Si", 0.0, 0.3333, 0.354], ["C", 1.0, 0.5, 0.3428], ["C", 0.1667, 0.8333, 0.3428], ["C", 0.0, 0.0, 0.3428], ["C", 0.1667, 0.3333, 0.3428], ["C", 0.3333, 0.6667, 0.3428], ["C", 0.3333, 0.1667, 0.3428], ["C", 0.5, 0.5, 0.3428], ["C", 0.6667, 0.8333, 0.3428], ["C", 0.5, 1.0, 0.3428], ["C", 0.6667, 0.3333, 0.3428], ["C", 0.8333, 0.6667, 0.3428], ["C", 0.8333, 0.1667, 0.3428], ["Si", 1.0, 0.5, 0.3091], ["Si", 0.1667, 0.8333, 0.3091], ["Si", 0.0, 0.0, 0.3091], ["Si", 0.1667, 0.3333, 0.3091], ["Si", 0.3333, 0.6667, 0.3091], ["Si", 0.3333, 0.1667, 0.3091], ["Si", 0.5, 0.5, 0.3091], ["Si", 0.6667, 0.8333, 0.3091], ["Si", 0.5, 1.0, 0.3091], ["Si", 0.6667, 0.3333, 0.3091], ["Si", 0.8333, 0.6667, 0.3091], ["Si", 0.8333, 0.1667, 0.3091], ["C", 0.1667, 0.6667, 0.2978], ["C", 0.3333, 0.0, 0.2978], ["C", 0.1667, 0.1667, 0.2978], ["C", 0.3333, 0.5, 0.2978], ["C", 0.5, 0.8333, 0.2978], ["C", 0.5, 0.3333, 0.2978], ["C", 0.6667, 0.6667, 0.2978], ["C", 0.8333, 0.0, 0.2978], ["C", 0.6667, 0.1667, 0.2978], ["C", 0.8333, 0.5, 0.2978], ["C", 0.0, 0.8333, 0.2978], ["C", 0.0, 0.3333, 0.2978], ["H", 0.1667, 0.6667, 0.2787], ["H", 0.3333, 0.0, 0.2787], ["H", 0.1667, 0.1667, 0.2787], ["H", 0.3333, 0.5, 0.2787], ["H", 0.5, 0.8333, 0.2787], ["H", 0.5, 0.3333, 0.2787], ["H", 0.6667, 0.6667, 0.2787], ["H", 0.8333, 0.0, 0.2787], ["H", 0.6667, 0.1667, 0.2787], ["H", 0.8333, 0.5, 0.2787], ["H", 0.0, 0.8333, 0.2787], ["H", 0.0, 0.3333, 0.2787], ["Si", 0.9952, 0.4935, 0.0015], ["Si", 0.1694, 0.8421, 0.0018], ["Si", 0.9994, 0.9983, 0.9995], ["Si", 0.1586, 0.3306, 0.0005], ["Si", 0.3355, 0.6682, 0.9985], ["Si", 0.3319, 0.1685, 0.9996], ["Si", 0.4998, 0.5021, 0.0013], ["Si", 0.6701, 0.8307, 0.9976], ["Si", 0.4997, 0.0035, 0.9987], ["Si", 0.664, 0.3361, 0.9998], ["Si", 0.8419, 0.6668, 0.9993], ["Si", 0.828, 0.1649, 0.9998], ["C", 0.1666, 0.6677, 0.0102], ["C", 0.3367, 0.0054, 0.0115], ["C", 0.1653, 0.1665, 0.0109], ["C", 0.3297, 0.5002, 0.0107], ["C", 0.5023, 0.8347, 0.0093], ["C", 0.4976, 0.3338, 0.0113], ["C", 0.671, 0.6674, 0.0105], ["C", 0.8321, 0.9989, 0.0102], ["C", 0.6641, 0.1682, 0.0108], ["C", 0.8321, 0.4985, 0.0117], ["C", 0.0005, 0.8349, 0.0118], ["C", 0.9953, 0.3294, 0.0121], ["Si", 0.1669, 0.6668, 0.0446], ["Si", 0.3346, 0.0018, 0.045], ["Si", 0.1664, 0.1664, 0.0447], ["Si", 0.3323, 0.5002, 0.0447], ["Si", 0.5008, 0.8336, 0.044], ["Si", 0.4995, 0.3329, 0.0449], ["Si", 0.6682, 0.6674, 0.0444], ["Si", 0.8328, 0.9994, 0.0443], ["Si", 0.666, 0.1669, 0.0446], ["Si", 0.8326, 0.4995, 0.045], ["Si", 0.9995, 0.8336, 0.045], ["Si", 0.9987, 0.332, 0.0453], ["C", 0.1667, 0.5, 0.056], ["C", 0.3333, 0.8333, 0.056], ["C", 0.1667, 1.0, 0.056], ["C", 0.3333, 0.3333, 0.056], ["C", 0.5, 0.6667, 0.056], ["C", 0.5, 0.1667, 0.056], ["C", 0.6667, 0.5, 0.056], ["C", 0.8333, 0.8333, 0.056], ["C", 0.6667, 1.0, 0.056], ["C", 0.8333, 0.3333, 0.056], ["C", 0.0, 0.6667, 0.056], ["C", 0.0, 0.1667, 0.056], ["Si", 0.1667, 0.5, 0.0898], ["Si", 0.3333, 0.8333, 0.0898], ["Si", 0.1667, 1.0, 0.0898], ["Si", 0.3333, 0.3333, 0.0898], ["Si", 0.5, 0.6667, 0.0898], ["Si", 0.5, 0.1667, 0.0898], ["Si", 0.6667, 0.5, 0.0898], ["Si", 0.8333, 0.8333, 0.0898], ["Si", 0.6667, 1.0, 0.0898], ["Si", 0.8333, 0.3333, 0.0898], ["Si", 0.0, 0.6667, 0.0898], ["Si", 0.0, 0.1667, 0.0898], ["C", 0.1667, 0.6667, 0.101], ["C", 0.3333, 0.0, 0.101], ["C", 0.1667, 0.1667, 0.101], ["C", 0.3333, 0.5, 0.101], ["C", 0.5, 0.8333, 0.101], ["C", 0.5, 0.3333, 0.101], ["C", 0.6667, 0.6667, 0.101], ["C", 0.8333, 0.0, 0.101], ["C", 0.6667, 0.1667, 0.101], ["C", 0.8333, 0.5, 0.101], ["C", 0.0, 0.8333, 0.101], ["C", 0.0, 0.3333, 0.101], ["Si", 0.1667, 0.6667, 0.1347], ["Si", 0.3333, 0.0, 0.1347], ["Si", 0.1667, 0.1667, 0.1347], ["Si", 0.3333, 0.5, 0.1347], ["Si", 0.5, 0.8333, 0.1347], ["Si", 0.5, 0.3333, 0.1347], ["Si", 0.6667, 0.6667, 0.1347], ["Si", 0.8333, 0.0, 0.1347], ["Si", 0.6667, 0.1667, 0.1347], ["Si", 0.8333, 0.5, 0.1347], ["Si", 0.0, 0.8333, 0.1347], ["Si", 0.0, 0.3333, 0.1347], ["C", 1.0, 0.5, 0.1458], ["C", 0.1667, 0.8333, 0.1458], ["C", 0.0, 0.0, 0.1458], ["C", 0.1667, 0.3333, 0.1458], ["C", 0.3333, 0.6667, 0.1458], ["C", 0.3333, 0.1667, 0.1458], ["C", 0.5, 0.5, 0.1458], ["C", 0.6667, 0.8333, 0.1458], ["C", 0.5, 1.0, 0.1458], ["C", 0.6667, 0.3333, 0.1458], ["C", 0.8333, 0.6667, 0.1458], ["C", 0.8333, 0.1667, 0.1458], ["Si", 1.0, 0.5, 0.1796], ["Si", 0.1667, 0.8333, 0.1796], ["Si", 0.0, 0.0, 0.1796], ["Si", 0.1667, 0.3333, 0.1796], ["Si", 0.3333, 0.6667, 0.1796], ["Si", 0.3333, 0.1667, 0.1796], ["Si", 0.5, 0.5, 0.1796], ["Si", 0.6667, 0.8333, 0.1796], ["Si", 0.5, 1.0, 0.1796], ["Si", 0.6667, 0.3333, 0.1796], ["Si", 0.8333, 0.6667, 0.1796], ["Si", 0.8333, 0.1667, 0.1796], ["C", 0.1667, 0.6667, 0.1908], ["C", 0.3333, 0.0, 0.1908], ["C", 0.1667, 0.1667, 0.1908], ["C", 0.3333, 0.5, 0.1908], ["C", 0.5, 0.8333, 0.1908], ["C", 0.5, 0.3333, 0.1908], ["C", 0.6667, 0.6667, 0.1908], ["C", 0.8333, 0.0, 0.1908], ["C", 0.6667, 0.1667, 0.1908], ["C", 0.8333, 0.5, 0.1908], ["C", 0.0, 0.8333, 0.1908], ["C", 0.0, 0.3333, 0.1908], ["H", 0.1667, 0.6667, 0.2099], ["H", 0.3333, 0.0, 0.2099], ["H", 0.1667, 0.1667, 0.2099], ["H", 0.3333, 0.5, 0.2099], ["H", 0.5, 0.8333, 0.2099], ["H", 0.5, 0.3333, 0.2099], ["H", 0.6667, 0.6667, 0.2099], ["H", 0.8333, 0.0, 0.2099], ["H", 0.6667, 0.1667, 0.2099], ["H", 0.8333, 0.5, 0.2099], ["H", 0.0, 0.8333, 0.2099], ["H", 0.0, 0.3333, 0.2099], ["Y", 0.3224, 0.3526, 0.9506], ["Y", 0.912, 0.7268, 0.7298], ["O", 0.3469, 0.1881, 0.5192], ["O", 0.8113, 0.6428, 0.5183], ["Ca", 0.1477, 0.9767, 0.9439], ["O", 0.4947, 0.5168, 0.5176], ["O", 0.343, 0.6584, 0.5699], ["O", 0.5624, 0.4073, 0.6174], ["Ca", 0.5048, 0.1811, 0.9441], ["Ca", 0.7951, 0.2015, 0.5946], ["Ca", 0.9677, 0.1355, 0.9487], ["O", 0.9481, 0.8261, 0.765], ["Y", 0.8343, 0.3354, 0.5404], ["Ca", 0.164, 0.1381, 0.7098], ["Ca", 0.1101, 0.5203, 0.5965], ["O", 0.0038, 0.9954, 0.9703], ["O", 0.7817, 0.1872, 0.6636], ["O", 0.5233, 0.1381, 0.8515], ["Ca", 0.5508, 0.3909, 0.5409], ["O", 0.6347, 0.9786, 0.7128], ["O", 0.9891, 0.3391, 0.5696], ["O", 0.6726, 0.8183, 0.9681], ["O", 0.4791, 0.8757, 0.9049], ["O", 0.7875, 0.5186, 0.7468], ["Ca", 0.3527, 0.9862, 0.6415], ["Y", 0.5043, 0.1754, 0.8139], ["O", 0.3489, 0.0394, 0.7892], ["O", 0.1646, 0.1859, 0.9243], ["Y", 0.5695, 0.0907, 0.8896], ["O", 0.3338, 0.6736, 0.9684], ["Y", 0.1387, 0.6739, 0.9558], ["O", 0.4818, 0.2123, 0.6632], ["Ca", 0.806, 0.5847, 0.7821], ["Y", 0.17, 0.632, 0.541], ["O", 0.7596, 0.8662, 0.6609], ["O", 0.444, 0.8664, 0.6644], ["O", 0.8399, 0.1791, 0.5175], ["O", 0.4943, 0.5045, 0.9723], ["O", 0.4915, 0.4, 0.9241], ["Ca", 0.1222, 0.8682, 0.5937], ["O", 0.6979, 0.212, 0.918], ["Y", 0.7913, 0.8652, 0.5952], ["Ca", 0.9489, 0.0943, 0.6574], ["Ca", 0.5687, 0.3011, 0.7497], ["O", 0.9924, 0.9759, 0.5726], ["O", 0.8842, 0.738, 0.6146], ["O", 0.2201, 0.7495, 0.621], ["Ca", 0.1804, 0.2081, 0.5406], ["O", 0.6276, 0.2648, 0.7124], ["O", 0.3471, 0.6784, 0.5175], ["Y", 0.4589, 0.8647, 0.591], ["Ca", 0.6534, 0.9714, 0.6422], ["O", 0.3233, 0.2007, 0.7425], ["O", 0.6684, 0.3261, 0.5171], ["Ca", 0.6134, 0.4362, 0.6917], ["O", 0.1692, 0.8208, 0.5203], ["O", 0.636, 0.3608, 0.7932], ["O", 0.8859, 0.0748, 0.6161], ["Ca", 0.6778, 0.6084, 0.9497], ["Y", 0.4586, 0.2045, 0.5933], ["Ca", 0.341, 0.2527, 0.8981], ["Ca", 0.4475, 0.5197, 0.594], ["O", 0.1124, 0.7608, 0.9235], ["O", 0.1813, 0.8607, 0.9728], ["O", 0.7353, 0.742, 0.7164], ["O", 0.6682, 0.311, 0.5699], ["O", 0.1356, 0.9082, 0.7239], ["Y", 0.3507, 0.3112, 0.647], ["Ca", 0.8217, 0.3374, 0.9492], ["O", 0.3521, 0.3016, 0.5719], ["O", 0.8837, 0.4329, 0.6168], ["O", 0.3502, 0.9775, 0.5764], ["O", 0.0061, 0.0051, 0.5194], ["O", 0.4965, 0.0107, 0.9694], ["Y", 0.6968, 0.3095, 0.644], ["Ca", 0.3699, 0.0155, 0.5366], ["O", 0.9947, 0.5008, 0.5175], ["O", 0.1668, 0.3573, 0.518], ["O", 0.5523, 0.7569, 0.6164], ["O", 0.2626, 0.1103, 0.6181], ["Ca", 0.2647, 0.84, 0.8963], ["O", 0.6789, 0.8372, 0.5175], ["Ca", 0.8271, 0.0133, 0.5407], ["O", 0.9931, 0.4808, 0.9723], ["Ca", 0.9686, 0.8011, 0.5408], ["O", 0.3295, 0.1745, 0.9695], ["O", 0.8205, 0.166, 0.9706], ["O", 0.8642, 0.6645, 0.9705], ["Ca", 0.8124, 0.2106, 0.7042], ["O", 0.9607, 0.1348, 0.7186], ["Ca", 0.7868, 0.5355, 0.5894], ["Ca", 0.5989, 0.7843, 0.6901], ["Y", 0.5211, 0.6872, 0.5408], ["O", 0.14, 0.3211, 0.9712], ["Ca", 0.4926, 0.0487, 0.695], ["O", 0.6545, 0.648, 0.5703], ["O", 0.1735, 0.1866, 0.6703], ["O", 0.2521, 0.423, 0.62], ["O", 0.5254, 0.9966, 0.5178], ["Ca", 0.36, 0.6466, 0.6435], ["Ca", 0.9809, 0.6375, 0.6387], ["Ca", 0.5255, 0.8615, 0.947], ["O", 0.4786, 0.5335, 0.6658], ["Ca", 0.6875, 0.6512, 0.6434], ["O", 0.6727, 0.9592, 0.5738], ["Ca", 0.1205, 0.1922, 0.5987], ["Ca", 0.787, 0.9486, 0.7351], ["O", 0.3729, 0.0732, 0.9059], ["Y", 0.1972, 0.001, 0.7598], ["O", 0.5642, 0.0919, 0.6171], ["O", 0.7835, 0.5195, 0.6627], ["O", 0.0285, 0.6611, 0.5689], ["O", 0.6584, 0.3435, 0.9705]]}, "definitions": "The barrier for holes is the channel's valence edge less the insulator's, and that for electrons is the insulator's conduction edge less the channel's. By our own rule, the glass's valence edge passes over one filled level for every 20 anions, which in oxides usually puts it 0.2 to 0.7 eV under the highest, and with nitrogen can put it further. Its conduction edge passes over up to as many empty levels that are spread over fewer than ten atoms.", "run_times": ["r²SCAN and HSE06 on the channel's crystal (8 atoms): 8 s on 16 vCPUs (Intel Xeon).", "melt, quench and vibrations of the glass with PET-MAD, 6 runs (101 atoms): 681 to 1,760 s each on 4 vCPUs (AMD EPYC, Intel Xeon).", "r²SCAN relaxation of the glass in the DFT code, 6 runs (101 atoms): 188 to 1,106 s each on 16 vCPUs (Intel Xeon).", "levels of the glass in the DFT code, once with HSE06 and twice with dielectric-dependent PBE0, 6 runs (101 atoms): 273 to 957 s each on 16 vCPUs (Intel Xeon).", "melt and quench of the insulator on the channel with PET-MAD, 10 runs (281 atoms): 476 to 1,694 s each on 16 vCPUs (AMD EPYC, Intel Xeon).", "r²SCAN relaxation of the stack in the DFT code, 10 runs (377 atoms): 290 to 853 s each on 16 vCPUs (Intel Xeon)."]}